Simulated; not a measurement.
{"formula": "Ca2Cu3AuGa4", "space_group": "P-4m2", "property": "relaxed structure and formation energy", "method": {"name": "r²SCAN", "program": "dft", "known_error": "On alloys and other crystals with few anions or none in our tests, it missed measured formation enthalpies by 0.05 eV per atom and volumes by 1.5% on average. Its competing phases and elements may have used any of our builds. Put on one zero, their energies agreed within 0.13 meV per atom in nine of ten, but about one magnetic run in fifty ended in another state."}, "notes": ["The values with spin–orbit coupling rest on a further run, with no atom moved. All the others leave it out.", "The hull is built from a list of measured and predicted phases of these elements, in the same method. Most of those were relaxed by a learned potential and then loosely by DFT, which in a few left the potential's cell as it was.", "In our tests the cohesive energies of 22 transition metals missed by 0.4 eV per atom on average, and a compound carries its elements' errors in proportion.", "The states at the Fermi level are averaged over about 0.1 eV.", "A label such as Cu1 counts that element's sites, in the structure's order.", "The formation energy is relative to fcc Ca, fcc Cu, fcc Au and α-Ga.", "Our list of phases has no other structure of this formula, so none was compared."], "values": {"formation_energy_eV_per_atom": -0.401, "energy_above_hull_meV_per_atom": 55, "cohesive_energy_eV_per_atom": 3.46, "band_gap_eV": 0.0, "states_at_fermi_level_per_eV_per_atom": 0.42, "unenhanced_sommerfeld_coefficient_mJ_per_K2_per_mol_of_atoms": 0.98, "density_g_per_cm3": 6.87, "volume_Å3_per_atom": 18.06, "magnetic_order": "none", "formation_energy_with_spin_orbit_eV_per_atom": -0.407, "band_gap_with_spin_orbit_eV": 0.0, "states_at_fermi_level_with_spin_orbit_per_eV_per_atom": 0.42, "dimensions_of_bonding": 3, "is_polar": false, "nearest_neighbours_Å": {"Cu–Ga": 2.4, "Au–Ga": 2.53, "Ca–Ga": 3.19}, "neighbours": {"Ca": "8 Ga (4 at 3.19 and 4 at 3.29 Å), 6 Cu (4 at 3.20 and 2 at 3.35 Å) and 2 Au at 3.35 Å", "Cu1": "4 Ga at 2.53 Å, 4 Au at 2.96 Å and 4 Ca at 3.35 Å [distorted cuboctahedron]", "Cu2": "5 Ga (1 at 2.40 and 4 at 2.48 Å) and 4 Ca at 3.20 Å", "Au": "4 Ga at 2.53 Å, 4 Cu at 2.96 Å and 4 Ca at 3.35 Å [distorted cuboctahedron]", "Ga1 and Ga2": "4 Cu at 2.48 Å, 4 Ga at 2.96 Å and 4 Ca at 3.29 Å [distorted cuboctahedron]", "Ga3": "3 Cu (1 at 2.40 and 2 at 2.53 Å), 2 Au at 2.53 Å and 4 Ca at 3.19 Å"}, "shortest_distances_of_other_pairs_Å": {"Cu–Cu": 3.97}, "lowest_mixture_of_other_formulas": [{"formula": "CaCu9Ga4", "space_group": "I4/mcm", "share_of_atoms": 0.4, "formation_energy_eV_per_atom": -0.201, "structure_is_from": "Alexandria"}, {"formula": "CaAuGa", "space_group": "Imm2", "share_of_atoms": 0.3, "formation_energy_eV_per_atom": -0.776, "structure_is_by_analogy": true}, {"formula": "CaCuGa3", "space_group": "Cmcm", "share_of_atoms": 0.214, "formation_energy_eV_per_atom": -0.424, "structure_is_from": "Alexandria"}, {"formula": "CaGa2", "space_group": "P6_3/mmc", "share_of_atoms": 0.086, "formation_energy_eV_per_atom": -0.601, "structure_is_from": "the Materials Project"}], "energy_above_that_mixture_meV_per_atom": 55}, "structure": {"cell": {"a": 4.185, "c": 10.31}, "sites": [["Ca", "2g", 0, 0.5, 0.2538], ["Cu", "1a", 0, 0, 0], ["Cu", "2g", 0, 0.5, 0.6284], ["Au", "1b", 0.5, 0.5, 0], ["Ga", "1c", 0.5, 0.5, 0.5], ["Ga", "1d", 0, 0, 0.5], ["Ga", "2g", 0, 0.5, 0.8616]], "relaxed_in": "r²SCAN", "before_relaxation": {"source": "a calculated one from the Alexandria database", "space_group": "P-4m2", "cell": {"a": 4.127, "c": 10.918}, "sites": [["Ca", "2g", 0, 0.5, 0.2578], ["Cu", "1a", 0, 0, 0], ["Cu", "2g", 0, 0.5, 0.633], ["Au", "1b", 0.5, 0.5, 0], ["Ga", "1c", 0.5, 0.5, 0.5], ["Ga", "1d", 0, 0, 0.5], ["Ga", "2g", 0, 0.5, 0.8557]]}}, "notes_on_the_results": {"notes": ["DFT reaches this structure both by itself and after a learned potential has taken the relaxation's first steps. No distortion of lower symmetry was looked for, except any that an order of spins or orbitals brings, so the crystal may be unstable against one.", "The CaAuGa in the mixture lies 7 meV per atom below a measured form, which is in space group Pnma (COD 1510615).", "No lower state came from starting with parallel spins."]}, "run_times": {"relaxation_and_ground_state": ["The learned potential PET-MAD, first guess at the structure, which DFT may not use (10 atoms): 11 s on 4 vCPUs (AMD EPYC).", "r²SCAN single point, 6 runs (10 atoms): from 15 s (196 k-points, light settings) to 27 s (486 k-points) on 4 vCPUs (AMD EPYC), summing to 2.1 min.", "r²SCAN relaxation, 2 runs (10 atoms, 5 steps): 22 s (100 k-points) and 32 s (200 k-points) on 4 vCPUs (AMD EPYC).", "r²SCAN single point with band energies (10 atoms, 256 k-points, bands at 126 k-points): 16 s on 16 vCPUs (AMD EPYC).", "r²SCAN single point with density of states (10 atoms, 147 k-points, 1,176-point k-mesh for the density of states): 36 s on 4 vCPUs (AMD EPYC).", "r²SCAN+SOC single point with density of states (10 atoms, 147 k-points, 1,176-point k-mesh for the density of states): 43 s on 16 vCPUs (AMD EPYC).", "Together these used 31 vCPU-minutes."]}}